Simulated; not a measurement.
{"formula": "Ni5(PO4)4", "space_group": "P-1", "property": "infrared spectrum", "method": {"name": "r²SCAN+U (U = 2.4 eV on Ni), from the harmonic vibrations at Γ and the Born charges, with those charges from Berry phases, and with the electronic permittivity in HSE06", "program": "dft", "known_error": "In our tests of r²SCAN on 200 measured infrared and Raman lines of 41 crystals, half of the frequencies were within 1.6% and nine in ten within 7%, soft ones worst, but no intensity was compared with a measurement; none of those tests was on a magnet."}, "notes": ["In our tests HSE06's electronic permittivity was 5% below the measured one in MnO, and 7 to 25% below PBEsol+U's in four oxides.", "By symmetry, the optical modes are 36Ag, seen in Raman spectra alone; and 36Au, seen in infrared spectra alone.", "Only a few kinds of bond are examined in naming a mode's motion, so it may also stretch others.", "The lines are at their harmonic, transverse frequencies. Stability away from Γ wasn't calculated. Intensities are areas, averaged over directions and for a mole of the formula as it's written. A relative one has the largest as 100, and is null where symmetry forbids the line. Only the main shares of the kinetic energy are given.", "The remaining notes are on the crystal's structure and ground state.", "In our tests on oxides of divalent Mn or Ni, the gap in r²SCAN with a U was mostly too narrow, by up to 1.8 eV.", "r²SCAN+U can choose the wrong magnetic order, or give one to a crystal that really has none."], "caution": "Some of these results are doubtful; see the notes after them.", "values": {"infrared_active_lines": 36, "strongest_line_cm-1": 1188, "its_intensity_km_per_mol": 2944, "total_intensity_km_per_mol": 19848, "highest_polar_longitudinal_frequency_cm-1": 1253, "lines": [{"frequency_cm-1": 60, "symmetry": "Au", "relative_intensity": 7, "raman_active": false, "kinetic_energy": "O 68%, Ni 27%"}, {"frequency_cm-1": 84, "symmetry": "Ag", "relative_intensity": null, "raman_active": true, "kinetic_energy": "Ni 46%, O 43%"}, {"frequency_cm-1": 111, "symmetry": "Ag", "relative_intensity": null, "raman_active": true, "kinetic_energy": "O 55%, Ni 33%"}, {"frequency_cm-1": 125, "symmetry": "Au", "relative_intensity": 0, "raman_active": false, "kinetic_energy": "Ni 66%, O 26%"}, {"frequency_cm-1": 130, "symmetry": "Ag", "relative_intensity": null, "raman_active": true, "kinetic_energy": "O 51%, Ni 42%"}, {"frequency_cm-1": 149, "symmetry": "Ag", "relative_intensity": null, "raman_active": true, "kinetic_energy": "O 64%, Ni 31%"}, {"frequency_cm-1": 156, "symmetry": "Au", "relative_intensity": 2, "raman_active": false, "kinetic_energy": "Ni 46%, O 45%"}, {"frequency_cm-1": 160, "symmetry": "Ag", "relative_intensity": null, "raman_active": true, "kinetic_energy": "O 48%, Ni 32%, P 20%", "motion": "shifts PO₄ groups"}, {"frequency_cm-1": 173, "symmetry": "Ag", "relative_intensity": null, "raman_active": true, "kinetic_energy": "O 60%, Ni 31%"}, {"frequency_cm-1": 177, "symmetry": "Au", "relative_intensity": 1, "raman_active": false, "kinetic_energy": "Ni 49%, O 43%"}, {"frequency_cm-1": 179, "symmetry": "Au", "relative_intensity": 0, "raman_active": false, "kinetic_energy": "Ni 56%, O 40%"}, {"frequency_cm-1": 188, "symmetry": "Ag", "relative_intensity": null, "raman_active": true, "kinetic_energy": "O 52%, Ni 31%, P 17%"}, {"frequency_cm-1": 189, "symmetry": "Au", "relative_intensity": 3, "raman_active": false, "kinetic_energy": "O 68%, Ni 27%", "motion": "turns PO₄ groups"}, {"frequency_cm-1": 199, "symmetry": "Au", "relative_intensity": 3, "raman_active": false, "kinetic_energy": "Ni 47%, O 45%"}, {"frequency_cm-1": 211, "symmetry": "Ag", "relative_intensity": null, "raman_active": true, "kinetic_energy": "O 63%, Ni 22%, P 15%"}, {"frequency_cm-1": 218, "symmetry": "Ag", "relative_intensity": null, "raman_active": true, "kinetic_energy": "O 48%, Ni 42%"}, {"frequency_cm-1": 222, "symmetry": "Au", "relative_intensity": 2, "raman_active": false, "kinetic_energy": "O 63%, Ni 32%"}, {"frequency_cm-1": 223, "symmetry": "Ag", "relative_intensity": null, "raman_active": true, "kinetic_energy": "O 60%, Ni 33%"}, {"frequency_cm-1": 233, "symmetry": "Au", "relative_intensity": 1, "raman_active": false, "kinetic_energy": "O 71%, Ni 25%", "motion": "turns PO₄ groups"}, {"frequency_cm-1": 242, "symmetry": "Au", "relative_intensity": 0, "raman_active": false, "kinetic_energy": "O 52%, Ni 32%, P 15%"}, {"frequency_cm-1": 248, "symmetry": "Ag", "relative_intensity": null, "raman_active": true, "kinetic_energy": "O 47%, Ni 34%, P 18%"}, {"frequency_cm-1": 250, "symmetry": "Au", "relative_intensity": 12, "raman_active": false, "kinetic_energy": "O 47%, Ni 41%"}, {"frequency_cm-1": 258, "symmetry": "Au", "relative_intensity": 2, "raman_active": false, "kinetic_energy": "Ni 57%, O 39%"}, {"frequency_cm-1": 260, "symmetry": "Ag", "relative_intensity": null, "raman_active": true, "kinetic_energy": "O 62%, Ni 30%"}, {"frequency_cm-1": 277, "symmetry": "Ag", "relative_intensity": null, "raman_active": true, "kinetic_energy": "O 54%, Ni 37%"}, {"frequency_cm-1": 283, "symmetry": "Au", "relative_intensity": 4, "raman_active": false, "kinetic_energy": "O 52%, Ni 42%"}, {"frequency_cm-1": 288, "symmetry": "Ag", "relative_intensity": null, "raman_active": true, "kinetic_energy": "O 71%, P 17%", "motion": "shifts PO₄ groups"}, {"frequency_cm-1": 306, "symmetry": "Au", "relative_intensity": 15, "raman_active": false, "kinetic_energy": "O 58%, Ni 32%", "motion": "stretches Ni–O"}, {"frequency_cm-1": 315, "symmetry": "Ag", "relative_intensity": null, "raman_active": true, "kinetic_energy": "O 66%, Ni 27%"}, {"frequency_cm-1": 338, "symmetry": "Au", "relative_intensity": 11, "raman_active": false, "kinetic_energy": "O 66%, Ni 29%"}, {"frequency_cm-1": 342, "symmetry": "Ag", "relative_intensity": null, "raman_active": true, "kinetic_energy": "O 65%, Ni 24%"}, {"frequency_cm-1": 343, "symmetry": "Au", "relative_intensity": 7, "raman_active": false, "kinetic_energy": "O 62%, Ni 30%"}, {"frequency_cm-1": 348, "symmetry": "Ag", "relative_intensity": null, "raman_active": true, "kinetic_energy": "O 72%"}, {"frequency_cm-1": 354, "symmetry": "Au", "relative_intensity": 4, "raman_active": false, "kinetic_energy": "O 50%, Ni 37%"}, {"frequency_cm-1": 377, "symmetry": "Ag", "relative_intensity": null, "raman_active": true, "kinetic_energy": "O 57%, Ni 30%", "motion": "stretches Ni–O"}, {"frequency_cm-1": 388, "symmetry": "Au", "relative_intensity": 8, "raman_active": false, "kinetic_energy": "O 51%, Ni 36%", "motion": "stretches Ni–O"}, {"frequency_cm-1": 396, "symmetry": "Ag", "relative_intensity": null, "raman_active": true, "kinetic_energy": "O 85%", "motion": "bends PO₄ groups"}, {"frequency_cm-1": 407, "symmetry": "Au", "relative_intensity": 1, "raman_active": false, "kinetic_energy": "O 83%", "motion": "bends PO₄ groups"}, {"frequency_cm-1": 435, "symmetry": "Ag", "relative_intensity": null, "raman_active": true, "kinetic_energy": "O 85%", "motion": "bends PO₄ groups"}, {"frequency_cm-1": 442, "symmetry": "Au", "relative_intensity": 10, "raman_active": false, "kinetic_energy": "O 70%, P 16%", "motion": "bends PO₄ groups"}, {"frequency_cm-1": 463, "symmetry": "Ag", "relative_intensity": null, "raman_active": true, "kinetic_energy": "O 90%", "motion": "bends PO₄ groups"}, {"frequency_cm-1": 480, "symmetry": "Au", "relative_intensity": 4, "raman_active": false, "kinetic_energy": "O 90%", "motion": "bends PO₄ groups"}, {"frequency_cm-1": 495, "symmetry": "Au", "relative_intensity": 2, "raman_active": false, "kinetic_energy": "O 82%", "motion": "bends PO₄ groups"}, {"frequency_cm-1": 501, "symmetry": "Ag", "relative_intensity": null, "raman_active": true, "kinetic_energy": "O 82%", "motion": "bends PO₄ groups"}, {"frequency_cm-1": 524, "symmetry": "Au", "relative_intensity": 25, "raman_active": false, "kinetic_energy": "O 80%, P 15%", "motion": "bends PO₄ groups"}, {"frequency_cm-1": 529, "symmetry": "Ag", "relative_intensity": null, "raman_active": true, "kinetic_energy": "O 77%, P 16%", "motion": "bends PO₄ groups"}, {"frequency_cm-1": 540, "symmetry": "Ag", "relative_intensity": null, "raman_active": true, "kinetic_energy": "O 68%, P 28%", "motion": "bends PO₄ groups"}, {"frequency_cm-1": 545, "symmetry": "Au", "relative_intensity": 9, "raman_active": false, "kinetic_energy": "O 77%, P 21%", "motion": "bends PO₄ groups"}, {"frequency_cm-1": 549, "symmetry": "Au", "relative_intensity": 8, "raman_active": false, "kinetic_energy": "O 68%, P 25%", "motion": "bends PO₄ groups"}, {"frequency_cm-1": 556, "symmetry": "Ag", "relative_intensity": null, "raman_active": true, "kinetic_energy": "O 75%, P 23%", "motion": "bends PO₄ groups"}, {"frequency_cm-1": 581, "symmetry": "Au", "relative_intensity": 30, "raman_active": false, "kinetic_energy": "O 76%, P 22%", "motion": "bends PO₄ groups"}, {"frequency_cm-1": 591, "symmetry": "Au", "relative_intensity": 41, "raman_active": false, "kinetic_energy": "O 67%, P 32%", "motion": "bends PO₄ groups"}, {"frequency_cm-1": 594, "symmetry": "Ag", "relative_intensity": null, "raman_active": true, "kinetic_energy": "O 78%, P 21%", "motion": "bends PO₄ groups"}, {"frequency_cm-1": 611, "symmetry": "Au", "relative_intensity": 12, "raman_active": false, "kinetic_energy": "O 71%, P 24%", "motion": "bends PO₄ groups"}, {"frequency_cm-1": 615, "symmetry": "Ag", "relative_intensity": null, "raman_active": true, "kinetic_energy": "O 73%, P 22%", "motion": "bends PO₄ groups"}, {"frequency_cm-1": 620, "symmetry": "Ag", "relative_intensity": null, "raman_active": true, "kinetic_energy": "O 72%, P 24%", "motion": "bends PO₄ groups"}, {"frequency_cm-1": 835, "symmetry": "Ag", "relative_intensity": null, "raman_active": true, "kinetic_energy": "O 66%, P 34%", "motion": "stretches P–O antisymmetrically"}, {"frequency_cm-1": 837, "symmetry": "Au", "relative_intensity": 27, "raman_active": false, "kinetic_energy": "O 66%, P 34%", "motion": "stretches P–O antisymmetrically"}, {"frequency_cm-1": 901, "symmetry": "Ag", "relative_intensity": null, "raman_active": true, "kinetic_energy": "O 73%, P 26%", "motion": "stretches P–O"}, {"frequency_cm-1": 902, "symmetry": "Au", "relative_intensity": 47, "raman_active": false, "kinetic_energy": "O 73%, P 26%", "motion": "stretches P–O antisymmetrically"}, {"frequency_cm-1": 923, "symmetry": "Ag", "relative_intensity": null, "raman_active": true, "kinetic_energy": "O 79%, P 21%", "motion": "stretches P–O"}, {"frequency_cm-1": 926, "symmetry": "Au", "relative_intensity": 57, "raman_active": false, "kinetic_energy": "O 82%, P 18%", "motion": "stretches P–O"}, {"frequency_cm-1": 951, "symmetry": "Ag", "relative_intensity": null, "raman_active": true, "kinetic_energy": "O 84%, P 16%", "motion": "stretches P–O"}, {"frequency_cm-1": 955, "symmetry": "Au", "relative_intensity": 28, "raman_active": false, "kinetic_energy": "O 85%", "motion": "stretches P–O"}, {"frequency_cm-1": 980, "symmetry": "Ag", "relative_intensity": null, "raman_active": true, "kinetic_energy": "O 75%, P 24%", "motion": "stretches P–O"}, {"frequency_cm-1": 995, "symmetry": "Au", "relative_intensity": 97, "raman_active": false, "kinetic_energy": "O 73%, P 27%", "motion": "stretches P–O antisymmetrically"}, {"frequency_cm-1": 1069, "symmetry": "Ag", "relative_intensity": null, "raman_active": true, "kinetic_energy": "O 69%, P 31%", "motion": "stretches P–O antisymmetrically"}, {"frequency_cm-1": 1085, "symmetry": "Au", "relative_intensity": 65, "raman_active": false, "kinetic_energy": "O 66%, P 34%", "motion": "stretches P–O antisymmetrically"}, {"frequency_cm-1": 1121, "symmetry": "Ag", "relative_intensity": null, "raman_active": true, "kinetic_energy": "O 64%, P 35%", "motion": "stretches P–O antisymmetrically"}, {"frequency_cm-1": 1123, "symmetry": "Au", "relative_intensity": 27, "raman_active": false, "kinetic_energy": "O 65%, P 35%", "motion": "stretches P–O antisymmetrically"}, {"frequency_cm-1": 1188, "symmetry": "Au", "relative_intensity": 100, "raman_active": false, "kinetic_energy": "O 67%, P 33%", "motion": "stretches P–O antisymmetrically"}, {"frequency_cm-1": 1206, "symmetry": "Ag", "relative_intensity": null, "raman_active": true, "kinetic_energy": "O 64%, P 36%", "motion": "stretches P–O antisymmetrically"}]}, "structure": {"cell": {"a": 4.949, "b": 7.874, "c": 8.023, "alpha": 110.94, "beta": 91.7, "gamma": 100.18}, "sites": [["Ni", "1a", 0, 0, 0], ["Ni", "2i", 0.1018, 0.2401, 0.7641], ["Ni", "2i", 0.3506, 0.5883, 0.3191], ["P", "2i", 0.1512, 0.2073, 0.4283], ["P", "2i", 0.3765, 0.7009, 0.9712], ["O", "2i", 0.0825, 0.0268, 0.2666], ["O", "2i", 0.088, 0.7552, 0.4477], ["O", "2i", 0.2177, 0.6704, 0.1267], ["O", "2i", 0.253, 0.8285, 0.9044], ["O", "2i", 0.2646, 0.37, 0.3798], ["O", "2i", 0.3107, 0.2192, 0.9625], ["O", "2i", 0.353, 0.1836, 0.5722], ["O", "2i", 0.3486, 0.5064, 0.8234]], "relaxed_in": "r²SCAN+U (U = 2.4 eV on Ni)", "starting_structure": "a calculated one from the Materials Project"}, "ground_state": {"method": "r²SCAN+U", "program": "dft", "energy_above_hull_meV_per_atom": 76, "magnetic_order": "antiferromagnetic"}, "notes_on_the_results": {"notes": ["The second strongest line, at 995 cm⁻¹, is 97% as strong as the strongest, so a small error could make them change places.", "The Born charges, as means over directions and each element's atoms, are 2.08 for Ni, 3.80 for P and −1.60 for O. A line's dipole needn't follow from the mean Born charges, since their principal values run from 1.25 to 3.32 for Ni, from 1.12 to 6.82 for P and from −3.83 to −0.23 for O.", "The polar mode at 60 cm⁻¹ is so soft that it would need more k-points than we allow."]}, "run_times": {"this_property": ["r²SCAN+U finite-difference Γ-point phonons with their ground state (50 atoms, 80 k-points, spin-polarised): 3.4 h on 16 vCPUs (Intel Xeon).", "r²SCAN+U single point with Berry-phase polarisation, 76 runs (50 atoms, 100 k-points, spin-polarised): 84 s to 7.7 min each on 16 vCPUs, summing to 5.3 h.", "HSE06 single point (50 atoms, 18 k-points, spin-polarised): 97 min on 16 vCPUs (Intel Xeon).", "HSE06 DFPT permittivity and Born charges with their ground state (50 atoms, 18 k-points, further k-points of its own for the field's response, spin-polarised): 42 min on 32 vCPUs (Intel Xeon).", "Together these used 187 vCPU-hours."]}}